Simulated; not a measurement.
{"formula": "Ti7Pd", "space_group": "I4/mmm", "property": "plasma frequency and Fermi velocity", "method": {"name": "r²SCAN", "program": "The DFT code and BoltzTraP2 26.3.1", "known_error": "In our tests on 28 metals, its plasma frequencies missed the measured ones by 13% in the median and were mostly too high, most of all in the magnets Fe and FeSn, at 1.7 and 2.6 times the measured."}, "notes": ["BoltzTraP2 interpolated the bands from 484 irreducible k-points. The sums over the Fermi surface are at 300 K, without spin–orbit coupling. The plasma frequency is Drude's, unscreened. All electrons are taken to have one mean free path λ, which isn't calculated. Correlations that make electrons heavier are left out.", "These are the figures of the magnetic order that is given, and can change much with that order.", "The remaining notes are on the crystal's structure and ground state.", "r²SCAN can give a metal moments that are too large, or that the real one lacks, and can choose the wrong order."], "values": {"plasma_frequency_eV": 2.74, "rms_fermi_velocity_1e5_m_per_s": 2.62, "resistivity_times_mean_free_path_1e-16_ohm_m2": 18.3, "lowest_plasma_frequency_eV": 2.23, "highest_plasma_frequency_eV": 2.96, "resistivity_times_mean_free_path_along_best_axis_1e-16_ohm_m2": 16.0, "resistivity_times_mean_free_path_along_worst_axis_1e-16_ohm_m2": 25.5}, "structure": {"cell": {"a": 4.568, "c": 12.919}, "sites": [["Ti", "2a", 0, 0, 0], ["Ti", "4e", 0, 0, 0.2467], ["Ti", "8g", 0, 0.5, 0.1243], ["Pd", "2b", 0, 0, 0.5]], "relaxed_in": "r²SCAN", "starting_structure": "a calculated one from the Alexandria database"}, "ground_state": {"method": "r²SCAN", "program": "dft", "energy_above_hull_meV_per_atom": 54, "magnetic_order": "antiferromagnetic"}, "notes_on_the_results": {"notes": ["The plasma frequency is 2.96 eV in the ab plane and 2.23 along c, with a root mean square of 2.74. On their own k-mesh, these sums have 0.70 states per eV and atom at the Fermi level.", "The resistivity times λ is 16.0 × 10⁻¹⁶ Ω m² in the ab plane and 25.5 along c, with a harmonic mean of 18.3."]}, "run_times": {"this_property": ["r²SCAN single point with band energies, 8 runs (16 atoms, 392 k-points, spin-polarised): from 20 s (bands at 90 k-points) to 2.4 min (bands at 320 k-points) on 16 vCPUs, summing to 9.8 min.", "BoltzTraP2, band interpolation and Boltzmann transport, 4 runs (16 atoms): from 4 s (30 bands, 40 irreducible k-points) to 12 s (34 bands, 484 irreducible k-points) on 4 vCPUs (AMD EPYC), summing to 30 s.", "Together these used 2.6 vCPU-hours."]}}